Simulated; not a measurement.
{"material": "amorphous Zn₅₈Sn₄₂ oxide", "family": "amorphous oxide semiconductors", "design": {"base": "Zn", "second": "Sn", "second_percent": 42, "third": null, "third_percent": 0, "fourth": null, "fourth_percent": 0}, "nominal_atomic_percent": {"O": 58.68, "Sn": 17.36, "Zn": 23.97}, "method": "One cell of this glass, which learned potentials quenched from the melt and DFT then relaxed. One cell's values scatter about the glass's. Springs kept the hot anions from pairing. So fast a quench leaves more disorder than a real glass has, and the composition may really crystallise or unmix. VASP then calculated the cells in r²SCAN+rVV10 at one k-point, without spin. A cell counts as relaxed if no force is over 0.15 eV/Å. A learned potential proposes how the ions follow a strain or a field, and directions in which it slides are pinned. That can leave one cell's modulus a fifth too high. The moduli are Voigt's averages, an upper bound. Neighbours are counted within 1.32 times the cation's usual distance to its three nearest anions, and their means are over the cations. The mean bond length averages each kind of bond's median. The formation energy is from the elements' crystals and molecules, whose runs had their own cutoff and k-meshes, with no correction. The electrons' responses are plain r²SCAN's. ε∞ is from our DFT code, by perturbation theory on a 3×3×3 mesh, with the cells as VASP had relaxed them. The ions' part of κ is VASP's, with Born charges from a finite field at one k-point. The spectrum is VASP's, of independent electrons on a 3×3×3 mesh, with the empty bands raised by HSE06's shift. Tauc's line is fitted where α is 30,000 to 200,000 per cm, and no gap is given where it ends well below the cells' lowest transitions. The index is at 633 nm, from our DFT code's ε∞, with that spectrum's dispersion.", "check_against_measurements": {"summary": "Against measurements on dense films and bulk glasses of oxides and oxynitrides, this method's mean error, and its root-mean-square error in a change, were: density 1% low and 5% (45 cases); Young's modulus 18% low and 21% (29 cases); index 1% high and 3% (34 cases); dielectric constant κ 3% low and 37% (76 cases); Tauc gap 13% low and 23% (31 cases, and 1 with no value). Over amorphous materials of all sorts, they were 1% high and 2% for 50 bond lengths, and 1% high and 13% for 53 coordination numbers. No formation energy or thermal conductivity was compared. Those cases had ε∞ from VASP's finite field at one k-point, so the index and κ with our DFT code's ε∞ haven't been compared with measurements.", "properties": {"density": {"bar": "met", "least_change_taken_as_resolved": "12%"}, "Young's modulus": {"bar": "missed, with an error in a change of 21% (23% among films), against a bar of 11% and 64% for predicting no change", "least_change_taken_as_resolved": "26%"}, "refractive index": {"bar": "missed, with an error in a change of 4.1% among films, against a bar of 3.5% and 19% for predicting no change", "least_change_taken_as_resolved": "7%"}, "dielectric constant κ": {"bar": "missed, with an error in a change of 37% (45% among films), against a bar of 15% and 90% for predicting no change", "least_change_taken_as_resolved": "57%"}, "mean bond length": {"bar": "missed, with an error in a change of 2.7% among films, against a bar of 2% and 22% for predicting no change", "least_change_taken_as_resolved": "4%"}, "mean coordination number": {"bar": "missed, with an error in a change of 13% (15% among films), against a bar of 10% and 69% for predicting no change", "least_change_taken_as_resolved": "17%"}}}, "atoms_in_the_cell": {"O": 58, "Sn": 17, "Zn": 24}, "density_g_per_cm3": 6.264, "youngs_modulus_gpa": 122.613, "mean_coordination": 5.098, "mean_bond_length_angstrom": 2.041, "formation_energy_ev_per_atom": -1.692, "static_dielectric_constant": 14.145, "refractive_index": 2.129, "bulk_modulus_gpa": 125.2, "shear_modulus_gpa": 45.862, "electronic_dielectric_constant": 4.293, "hse06_gap_between_levels_at_gamma_ev": 2.321, "failures": [], "structure_from_the_learned_potential": {"cubic_cell_side_angstrom": 10.635, "positions_angstrom": {"O": [[1.458, 5.16, 4.671], [0.29, 8.032, 3.997], [10.28, 2.744, 1.887], [1.374, 5.653, 7.565], [7.171, 0.302, 4.73], [4.348, 4.41, 5.842], [7.177, 3.305, 5.549], [10.057, 3.512, 7.79], [4.374, 1.062, 5.712], [6.293, 9.948, 7.485], [3.455, 2.201, 0.595], [6.063, 0.01, 10.085], [3.939, 3.792, 9.114], [3.238, 6.41, 10.344], [2.61, 8.506, 2.539], [6.462, 5.624, 4.019], [9.035, 6.511, 8.555], [5.584, 8.16, 1.401], [0.449, 8.341, 6.884], [2.871, 7.548, 5.521], [7.731, 3.319, 2.833], [4.789, 0.451, 2.38], [3.258, 9.296, 7.709], [3.22, 9.68, 10.579], [10.123, 0.22, 4.205], [1.072, 4.449, 10.349], [6.632, 7.107, 6.363], [1.147, 8.154, 9.355], [9.411, 5.56, 2.903], [2.122, 4.176, 2.182], [0.887, 6.598, 1.792], [8.818, 8.867, 6.014], [2.173, 2.333, 4.201], [10.522, 9.279, 1.632], [5.202, 8.602, 4.801], [1.594, 0.772, 2.177], [6.328, 2.158, 8.065], [8.599, 9.637, 9.515], [9.006, 0.732, 7.125], [8.342, 0.591, 1.55], [5.953, 7.907, 9.435], [9.859, 3.085, 4.853], [0.606, 0.62, 9.884], [6.437, 2.914, 0.618], [6.793, 5.89, 1.438], [1.896, 10.18, 5.003], [9.193, 4.379, 0.221], [8.066, 8.435, 3.286], [4.017, 6.456, 7.501], [2.012, 3.225, 6.695], [6.419, 5.349, 9.463], [3.835, 5.99, 3.683], [9.409, 5.544, 5.766], [8.7, 1.765, 9.739], [4.56, 4.873, 1.167], [8.771, 7.555, 0.538], [1.041, 0.632, 7.236], [4.738, 3.056, 3.362]], "Sn": [[0.177, 4.647, 1.579], [3.166, 4.611, 7.529], [7.469, 0.545, 8.623], [3.113, 4.087, 4.073], [5.204, 6.541, 0.111], [8.287, 4.563, 4.405], [8.458, 2.524, 0.98], [6.026, 4.218, 2.315], [10.472, 10.1, 6.111], [0.3, 4.256, 6.174], [2.177, 7.551, 7.549], [1.986, 6.941, 3.742], [1.098, 9.806, 3.178], [6.893, 9.155, 5.782], [2.962, 4.188, 0.251], [4.862, 6.56, 5.467], [9.661, 7.564, 2.371]], "Zn": [[9.82, 8.078, 9.488], [9.473, 7.183, 6.695], [5.567, 2.541, 6.329], [8.364, 10.404, 3.248], [5.994, 3.491, 9.346], [5.455, 0.972, 4.088], [9.738, 10.549, 0.296], [6.95, 6.718, 8.181], [6.58, 7.302, 2.855], [2.414, 1.395, 5.959], [2.182, 0.744, 0.308], [4.167, 9.404, 1.692], [3.252, 1.704, 2.583], [8.046, 5.852, 10.571], [7.121, 8.965, 0.108], [0.32, 2.028, 3.526], [8.385, 1.878, 5.747], [10.205, 4.874, 9.092], [5.281, 1.289, 0.629], [1.701, 10.07, 8.776], [4.779, 9.479, 9.0], [2.091, 7.857, 0.428], [3.651, 9.595, 5.706], [10.382, 1.748, 8.478]]}}, "structure_relaxed_by_dft": {"cubic_cell_side_angstrom": 10.617, "positions_angstrom": {"O": [[1.454, 5.146, 4.664], [0.28, 8.006, 4.0], [10.261, 2.726, 1.88], [1.369, 5.642, 7.558], [7.165, 0.318, 4.718], [4.332, 4.401, 5.829], [7.162, 3.304, 5.557], [10.03, 3.51, 7.776], [4.367, 1.052, 5.702], [6.287, 9.919, 7.461], [3.456, 2.201, 0.607], [6.061, 0.007, 10.068], [3.935, 3.768, 9.101], [3.225, 6.39, 10.302], [2.59, 8.485, 2.522], [6.438, 5.607, 4.022], [9.017, 6.5, 8.549], [5.558, 8.142, 1.403], [0.46, 8.323, 6.868], [2.868, 7.522, 5.515], [7.721, 3.308, 2.834], [4.792, 0.449, 2.377], [3.259, 9.28, 7.689], [3.218, 9.671, 10.542], [10.108, 0.219, 4.202], [1.068, 4.427, 10.327], [6.625, 7.092, 6.34], [1.147, 8.143, 9.343], [9.398, 5.539, 2.914], [2.116, 4.175, 2.18], [0.869, 6.585, 1.777], [8.809, 8.852, 6.006], [2.173, 2.329, 4.194], [10.475, 9.269, 1.648], [5.196, 8.578, 4.768], [1.591, 0.76, 2.171], [6.31, 2.138, 8.053], [8.602, 9.627, 9.493], [8.998, 0.727, 7.118], [8.304, 0.588, 1.533], [5.959, 7.903, 9.423], [9.841, 3.074, 4.852], [0.61, 0.636, 9.87], [6.422, 2.919, 0.623], [6.785, 5.886, 1.435], [1.896, 10.155, 4.991], [9.169, 4.382, 0.231], [8.039, 8.421, 3.301], [4.022, 6.443, 7.495], [2.008, 3.217, 6.693], [6.392, 5.344, 9.431], [3.83, 5.982, 3.664], [9.397, 5.541, 5.754], [8.679, 1.783, 9.716], [4.544, 4.878, 1.175], [8.746, 7.553, 0.543], [1.048, 0.635, 7.229], [4.742, 3.041, 3.361]], "Sn": [[0.171, 4.632, 1.574], [3.166, 4.602, 7.524], [7.465, 0.537, 8.602], [3.112, 4.079, 4.061], [5.191, 6.535, 0.102], [8.27, 4.55, 4.407], [8.439, 2.524, 0.975], [6.018, 4.218, 2.309], [10.459, 10.083, 6.108], [0.301, 4.247, 6.167], [2.185, 7.535, 7.547], [1.98, 6.926, 3.743], [1.086, 9.785, 3.176], [6.887, 9.138, 5.751], [2.958, 4.178, 0.251], [4.859, 6.54, 5.452], [9.628, 7.541, 2.38]], "Zn": [[9.808, 8.067, 9.476], [9.466, 7.174, 6.681], [5.549, 2.538, 6.322], [8.351, 10.392, 3.229], [5.999, 3.479, 9.324], [5.459, 1.013, 4.073], [9.73, 10.536, 0.295], [6.946, 6.724, 8.162], [6.549, 7.296, 2.858], [2.415, 1.392, 5.956], [2.187, 0.751, 0.307], [4.154, 9.392, 1.689], [3.248, 1.685, 2.592], [8.025, 5.852, 10.535], [7.118, 8.96, 0.129], [0.322, 2.019, 3.52], [8.368, 1.854, 5.719], [10.183, 4.876, 9.076], [5.282, 1.287, 0.628], [1.704, 10.057, 8.765], [4.776, 9.47, 8.974], [2.082, 7.833, 0.437], [3.659, 9.587, 5.691], [10.368, 1.754, 8.461]]}}, "run_times": ["r²SCAN response to a field in our DFT code, 4 runs (99 to 102 atoms): 29 to 34 s each on one H100."]}